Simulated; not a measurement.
{"formula": "LiTaF6", "space_group": "R-3", "property": "point defect", "of": {"defect": "interstitial H"}, "method": {"name": "DD-RSH-CAM supercell at one k-point, with the atoms held where r²SCAN left them after a search in PBEsol, and corrected for its size", "program": "VASP 6.6.1, with our DFT code for the band gap and the permittivities, and pydefect 0.10.1 for the correction", "known_error": "Hydrogen's levels were 0.13 eV from measured ones on average in eight semiconductors, though in wide gaps it came out deep where a shallow state is also seen."}, "notes": ["Charges from +1 to −1 were calculated, in a supercell of 64 atoms whose images lie 10.4 Å apart. There, at one mean-value k-point, away from Γ, VASP relaxed ten defect structures with PBEsol, and then, with r²SCAN, the best at each charge that the defect held. A relaxation stops, often at its first step in the second functional, once it is predicted to gain under 4 meV more in the first or 8 meV in the second, and that gain is counted. One that runs out of steps may have up to 50 meV left. The size correction (after Kumagai and Oba) uses a static permittivity of 6.0 to 6.3 by axis.", "Only its likeliest places were calculated, so a lower one may have been missed. Only the nearest neighbours are listed, so longer bonds may be left out.", "The remaining notes are on the crystal's structure and ground state.", "The gap of a halide in r²SCAN is typically 25 to 35% too narrow, by our tests.", "With spin–orbit coupling a gap in r²SCAN is usually too narrow, so it needn't be nearer the real one than the gap without."], "caution": "Some of these results are doubtful; see the notes after them.", "structure": {"cell": {"a": 5.205, "c": 13.618}, "sites": [["Li", "3a", 0, 0, 0], ["Ta", "3b", 0, 0, 0.5], ["F", "18f", 0.0088, 0.4023, 0.2475]], "relaxed_in": "r²SCAN", "starting_structure": "a calculated one from the Materials Project"}, "values": {"host_band_gap_eV": 13.02, "stable_charges": [1, -1], "transition_levels": [{"charges": "+1/-1", "above_valence_band_eV": 9.71, "below_conduction_band_eV": 3.31}]}, "ground_state": {"method": "r²SCAN", "program": "our DFT code", "energy_above_hull_meV_per_atom": 0, "magnetic_order": "none"}, "notes_on_the_results": {"notes": ["VASP then ran DD-RSH-CAM on three of the defect's structures and on the perfect cell, with the atoms held. Those are the states that were stable in r²SCAN or might become so, and the hybrid hasn't tested any other charge. The valence-band top is the perfect cell's highest level, moved by r²SCAN's step from its k-point to the true top, and the gap of 13.0 eV is DD-RSH-CAM's by our DFT code. These values leave out spin–orbit coupling, which narrows the ground state's gap by 0.15 eV. DD-RSH-CAM's share of exact exchange falls from 100% at short range to 47% at long range, which is the inverse of the crystal's electronic permittivity, and is half way between at 0.3 Å. Where a band edge is made of d levels whose shell isn't full, DD-RSH-CAM's gap can be far too wide: by 1 to 3 eV in the monoxides from MnO to NiO (Liu et al., 2020, J. Phys.: Condens. Matter 32, 015502). In our tests it is 0.7 eV too wide in TiO₂, whose shell is empty, and in LiCoO₂, whose cobalt has no moment, it is 6.5 eV where HSE06 gives 4.2.", "As the Fermi level rises through the gap, the defect's charge goes from +1 to −1. (+1/−1) lies 9.71 eV above the valence-band top and 3.31 eV below the conduction-band bottom. It takes more than one electron at once (negative U), and there the charge 0 lies 0.72 eV higher.", "Counting from the valence-band top, the study from r²SCAN's energies, in HSE06's gap of 8.6 eV, has (+1/−1) at 6.59 eV. That puts (+1/−1) 2.02 eV below HSE06's conduction-band bottom.", "At a charge of +1, it has 2 F at 1.15 Å. At a charge of −1, it has 1 Ta at 1.75 Å.", "At a charge of +1, DD-RSH-CAM leaves a force of 1.1 eV/Å, net of any in the perfect cell, on an atom, so that state might gain up to some tenths of an eV by relaxing."]}, "run_times": {"this_property": ["Our DFT code, r²SCAN DFPT permittivity and Born charges with their ground state (8 atoms, 98 k-points, further k-points of its own for the field's response): 7 s on 16 vCPUs (AMD EPYC).", "Our DFT code, RPA@r²SCAN dielectric matrix at one q-point with its ground state (8 atoms, 4 k-points, 956 empty bands, 150 eV screening cutoff): 4 s on 16 vCPUs (AMD EPYC).", "Our DFT code, DD-RSH-CAM single point (8 atoms, 4×4×4 k-mesh): 18 s on 16 vCPUs (AMD EPYC).", "Our DFT code, DD-RSH-CAM's screened stand-in single point with band energies (8 atoms, 4×4×4 k-mesh, bands at 1 k-point): 22 s on 16 vCPUs (AMD EPYC).", "Our DFT code, r²SCAN single point (8 atoms, 98 k-points): 5 s on 4 vCPUs (AMD EPYC).", "Our DFT code, HSE06 single point with band energies (8 atoms, 4×4×4 k-mesh, bands at 1 k-point): 12 s on 16 vCPUs (AMD EPYC).", "Our DFT code, r²SCAN single point with band energies (8 atoms, 6×6×6 k-mesh, bands at 4 k-points): 6 s on 4 vCPUs (AMD EPYC).", "Our DFT code, r²SCAN DFPT Γ-point phonons, permittivity and Born charges with their ground state (8 atoms, 98 k-points, further k-points of its own for the field's response): 13 s on 16 vCPUs (AMD EPYC).", "pydefect, finite-size charge corrections, 12 runs: 2 to 3 s each on 4 vCPUs, summing to 32 s.", "Its runs, timed or not, include those on the perfect crystal, and the semilocal search for the defect's structures."]}}